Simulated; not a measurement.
{"formula": "Zn3SeS2", "space_group": "Cc", "property": "relaxed structure and formation energy", "method": {"name": "r²SCAN", "program": "dft", "known_error": "On compounds other than oxides and halides in our tests, it missed measured formation enthalpies by 0.06 eV per atom and volumes by 1.6% on average. Its competing phases and elements may have used one too. Put on one zero, their energies agreed within 0.13 meV per atom in nine of ten, but about one magnetic run in fifty ended in another state."}, "notes": ["A learned potential took the relaxation's first steps, and DFT finished it. No distortion of lower symmetry was looked for, except any that an order of spins or orbitals brings, so the crystal may be unstable against one.", "The hull is built from a list of measured and predicted phases of these elements, in the same method. Most of those were relaxed by a learned potential and then loosely by DFT, which in a few left the potential's cell as it was.", "A label such as Zn1 counts that element's sites, in the structure's order.", "The formation energy is relative to hcp Zn, trigonal Se and orthorhombic S₈.", "Our list of phases has no other structure of this formula, so none was compared.", "The gap in r²SCAN is typically 20 to 30% too narrow, by our tests."], "structure": {"cell": {"a": 6.712, "b": 11.63, "c": 6.71, "beta": 109.46}, "sites": [["Zn", "4a", 0, 0.0828, 0], ["Zn", "4a", 0.0152, 0.2437, 0.5009], ["Zn", "4a", 0.0183, 0.4102, 0.0132], ["Se", "4a", 0.386, 0.0848, 0.1288], ["S", "4a", 0.3857, 0.2524, 0.6301], ["S", "4a", 0.3865, 0.417, 0.1297]], "relaxed_in": "r²SCAN", "before_relaxation": {"source": "a calculated one from the Alexandria database", "space_group": "Cc", "cell": {"a": 6.785, "b": 11.758, "c": 6.781, "beta": 109.46}, "sites": [["Zn", "4a", 0, 0.0831, 0], ["Zn", "4a", 0.0154, 0.2435, 0.5013], ["Zn", "4a", 0.019, 0.4101, 0.0137], ["Se", "4a", 0.3864, 0.0849, 0.1291], ["S", "4a", 0.386, 0.2523, 0.6302], ["S", "4a", 0.3868, 0.4173, 0.1297]]}}, "values": {"formation_energy_eV_per_atom": -0.932, "energy_above_hull_meV_per_atom": 6, "cohesive_energy_eV_per_atom": 3.07, "band_gap_eV": 2.37, "gap_is_direct": true, "least_direct_gap_eV": 2.37, "density_g_per_cm3": 4.56, "volume_Å3_per_atom": 20.58, "magnetic_order": "none", "dimensions_of_bonding": 3, "is_polar": true, "nearest_neighbours_Å": {"Zn–S": 2.33, "Zn–Se": 2.43}, "neighbours": {"Zn1": "3 S at 2.34 Å and 1 Se at 2.44 Å [ZnS₃Se tetrahedron]", "Zn2": "3 S (1 at 2.34 and 2 at 2.35 Å) and 1 Se at 2.44 Å [ZnS₃Se tetrahedron]", "Zn3": "2 S at 2.33 Å and 2 Se at 2.43 and 2.44 Å [ZnS₂Se₂ tetrahedron, angles 106 to 113°]", "Se": "4 Zn (1 at 2.43 and 3 at 2.44 Å)", "S1": "4 Zn (1 at 2.33, 1 at 2.34 and 2 at 2.35 Å)", "S2": "4 Zn (1 at 2.33 and 3 at 2.34 Å)"}, "shortest_distances_of_other_pairs_Å": {"Zn–Zn": 3.75}, "lowest_mixture_of_other_formulas": [{"formula": "ZnS", "space_group": "F-43m", "share_of_atoms": 0.667, "formation_energy_eV_per_atom": -0.982, "structure_is_from": "the Materials Project"}, {"formula": "ZnSe", "space_group": "F-43m", "share_of_atoms": 0.333, "formation_energy_eV_per_atom": -0.851, "structure_is_from": "the Materials Project"}], "energy_above_that_mixture_meV_per_atom": 6}, "notes_on_the_results": {"notes": ["Through their 1 Se and 3 S, Zn1 and Zn2 each share corners with 12 Zn (Zn–S/Se–Zn 107 to 111°). Through its 2 Se and 2 S, Zn3 shares corners with 12 Zn (Zn–S/Se–Zn 107 to 111°).", "The relaxed crystal is itself among the listed phases, one from Alexandria.", "No moments survive from a start with parallel spins.", "The band gap is direct, at Γ."]}, "run_times": {"relaxation_and_ground_state": ["The learned potential PET-MAD, first guess at the structure, which DFT may not use (12 atoms): 13 s on 4 vCPUs (AMD EPYC).", "r²SCAN single point, 2 runs (12 atoms): 19 s (36 k-points, spin-polarised) and 25 s (180 k-points) on 4 vCPUs (AMD EPYC).", "r²SCAN relaxation (12 atoms, 36 k-points, 3 steps): 13 s on 4 vCPUs (AMD EPYC).", "r²SCAN single point with band energies (12 atoms, 36 k-points, bands at 68 k-points): 12 s on 16 vCPUs (AMD EPYC).", "r²SCAN single point with band energies (12 atoms, 36 k-points, bands at 5 k-points): 9 s on 4 vCPUs (AMD EPYC).", "Together these used 8.5 vCPU-minutes."]}}